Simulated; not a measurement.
{"formula": "NbFe2Pt3", "space_group": "P4/mmm", "property": "optical response and colour of a metal", "method": {"name": "r²SCAN", "program": "dft", "known_error": "In our tests on 21 metals, its reflectance near 633 nm missed the measured one by 4 percentage points in the median, but by 19 to 28 in copper, TiN and AuAl₂, and in an earlier test by 38 in VN."}, "notes": ["The spectrum is that of independent particles, without local fields or spin–orbit coupling. The free electrons' damping isn't calculated, but taken as 0.1 eV. The transitions between bands are smeared by 0.1 eV, and their lifetimes, which would smooth peaks and dips, are left out.", "A reflectance is a flat surface's at normal incidence, and the colour is that of its mirror reflection in daylight. They and ε are means over polarisations. The film is free-standing and has that mean ε, and the sunlight is AM1.5G. The sphere is far smaller than the wavelength, and a value for a range is a mean over photon energy.", "These are the figures of the magnetic order that is given, and can change much with that order. The plasma energy and colour can be far off if the moments are false.", "The lowest plasmon is taken as the first energy at which ε₁ rises through zero with an ε₂ under 2, or under 5 if that zero is sharp.", "The remaining notes are on the crystal's structure and ground state.", "r²SCAN puts the magnetic metals Cr, Fe and Co too low in energy beside many of their compounds, so one that has been made can seem unstable, most of all where that element is among its competing phases.", "r²SCAN can give a metal moments that are too large, or that the real one lacks, and can choose the wrong order."], "structure": {"cell": {"a": 2.774, "c": 11.44}, "sites": [["Nb", "1a", 0, 0, 0], ["Fe", "2g", 0, 0, 0.3406], ["Pt", "1d", 0.5, 0.5, 0.5], ["Pt", "2h", 0.5, 0.5, 0.1778]], "relaxed_in": "r²SCAN", "starting_structure": "a calculated one from the Alexandria database"}, "values": {"unscreened_plasma_energy_of_free_electrons_eV": 4.93, "least_unscreened_plasma_energy_over_polarisations_eV": 2.35, "polarisation_of_plasmon_and_onset": "across c", "lowest_plasmon_eV": null, "interband_onset_eV": null, "reflectance_percent": {"450 nm": 58, "550 nm": 62, "633 nm": 66, "650 nm": 65}, "permittivity_at_633_nm": {"ε1": -6.4, "ε2": 32}, "interband_ε2": {"0.5 eV": 50, "0.75 eV": 53, "1 eV": 53, "1.25 eV": 51, "1.5 eV": 41, "2 eV": 30, "3 eV": 18, "5 eV": 8.2}, "plasmonic_quality_−ε1/ε2_at_633_nm": 0.2, "colour_CIELAB": {"L*": 83, "a*": 1, "b*": 4, "C*": 4}, "sunlight_absorbed_by_an_opaque_piece_percent": 35, "daylight_through_a_10_nm_film_percent": 16, "width_of_hyperbolic_range_eV": 0.0, "absorption_of_a_small_sphere_in_water_um2_per_um3": {"400 to 700 nm": 12, "700 to 1350 nm": 3.3}, "mean_interband_ε2_from_800_to_2500_nm": 50}, "ground_state": {"method": "r²SCAN", "program": "dft", "energy_above_hull_meV_per_atom": 50, "magnetic_order": "antiferromagnetic"}, "notes_on_the_results": {"notes": ["The free electrons' plasma energy is 4.93 eV (5.8 across c and 2.4 along c). The plasmon is given for light polarised across c, where the crystal conducts best. That polarisation's ε₁ first rises through zero at 0.93 eV, but with an ε₂ of 40 that is too damped to count as a plasmon. That polarisation has no plasmon up to 24 eV.", "For light polarised across c, the ε₂ of the transitions between bands is already over 1 at 0.3 eV, the lowest energy that is looked at, so no onset is given.", "The absorption of a small sphere of it in water has no strong, clear peak between 0.5 and 5 eV, but rises to 66 μm² per μm³ by 5 eV. The sphere's plasmon needs ε₁ near −3.5 and a small ε₂.", "From 2.69 eV to 3.43 eV, ε₁ is negative for one polarisation and positive for another, and that is the widest of several such stretches. But to count as hyperbolic it has to be larger in size than ε₂ in both, and no such range is 0.05 eV wide. Within that stretch it comes nearest at 3.08 eV, where ε is −7.8 + 19i across c and 3.2 + 16i along c."]}, "run_times": {"this_property": ["r²SCAN single point with independent-particle optics (6 atoms, 972 k-points, 109 bands, k·p interpolation between the k-points, spin-polarised): 4.5 min on 4 vCPUs (Intel Xeon)."]}}